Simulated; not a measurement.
{"formula": "Hf2Sb2S7", "space_group": "Imm2", "property": "band gap under pressure", "method": {"name": "r²SCAN+rVV10, from cells of slightly less and more volume with the shape and atoms relaxed, at 0 K", "program": "dft", "known_error": "In our tests of r²SCAN on nine mostly stiff crystals without moments, the gap's dE/d ln V was on average 1.0 eV from the measured one and its dE/dP 7 meV per GPa, though a soft crystal's error per GPa can be many times that."}, "notes": ["The slopes leave out spin–orbit coupling, which can change them.", "The remaining notes are on the crystal's structure and ground state.", "The gap in r²SCAN+rVV10 is typically 20 to 30% too narrow, by our tests."], "caution": "Some of these results are doubtful; see the notes after them.", "structure": {"cell": {"a": 3.657, "b": 13.549, "c": 11.287}, "sites": [["Hf", "2a", 0, 0, 0], ["Hf", "2b", 0, 0.5, 0.2073], ["Sb", "4d", 0, 0.2152, 0.4946], ["S", "2a", 0, 0, 0.5453], ["S", "4d", 0, 0.1114, 0.8259], ["S", "4d", 0, 0.3078, 0.1411], ["S", "4d", 0, 0.3897, 0.5859]], "relaxed_in": "r²SCAN+rVV10", "starting_structure": "a calculated one from the Alexandria database"}, "values": {"gap_slope_with_pressure_meV_per_GPa": -13.2, "gap_slope_with_log_volume_eV": 0.11, "least_direct_gap_slope_with_log_volume_eV": 0.64, "hydrostatic_bulk_modulus_GPa": 8.1}, "ground_state": {"method": "r²SCAN+rVV10", "program": "dft", "energy_above_hull_meV_per_atom": 116, "band_gap_eV": 1.25, "band_gap_with_spin_orbit_eV": 1.25, "magnetic_order": "none"}, "notes_on_the_results": {"notes": ["With 2% less and more volume (steps of 0.02 in ln V), and the shape and atoms relaxed, the pressure changes by +0.15 and −0.17 GPa, which is a bulk modulus of 8.1 GPa. Each 1% of volume changes a by −0.09%, b by −0.01% and c by 1.09%.", "The r²SCAN+rVV10 gap changes by −5 meV when squeezed and by −1 meV when stretched, so dE/d ln V is 0.11 eV and dE/dP is −13.2 meV per GPa. The two sides differ, so that slope is rough.", "The least direct gap changes by −13 meV when squeezed and by +12 meV when stretched, so its dE/d ln V is 0.64 eV and its dE/dP is −79.5 meV per GPa.", "Its elastic constants didn't settle whether the structure is mechanically stable, and these results are for it with its symmetry kept.", "A slope of under 1 eV in the volume is within the method's error, so even its sign is unsure.", "The remaining notes are on the crystal's structure and ground state.", "The crystal's relaxation moved far from the starting structure."]}, "run_times": {"this_property": ["r²SCAN+rVV10 relaxation in a fixed cell, 6 runs (11 atoms, 160 k-points): from 16 s to 43 s (both of those: 6 steps) on 16 vCPUs, summing to 2.6 min.", "r²SCAN+rVV10 single point with band energies, 3 runs (11 atoms, 40 k-points): from 7 s (bands at 52 k-points) to 15 s (bands at 51 k-points) on 16 vCPUs (Intel Xeon), summing to 31 s.", "Together these used 51 vCPU-minutes."]}}